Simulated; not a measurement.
{"formula": "Al3CrS6", "space_group": "R3", "property": "magnetic ordering temperature, exchange couplings and magnons", "method": {"name": "r²SCAN fit to collinear orders' energies, with a classical Monte Carlo", "program": "The DFT code and UppASD 6.0.2", "known_error": "On insulators in our tests, it came within a quarter of the measured ordering temperature for 8 of 17, and was mostly too high."}, "notes": ["These values belong to the calculated collinear order, which may well not be the real one, and another order would have others.", "The couplings are from the energies of collinear orders, with the relaxed crystal held. 12 runs were made, in cells of up to 40 atoms. The k-meshes have 16 to 32 points.", "The model leaves out anisotropy, which can hold a collinear order against a small gain.", "The Curie–Weiss temperature is much rougher than an ordering temperature, and can have the wrong sign where couplings compete.", "A coupling's neighbours are the number of such pairs that an atom of its first site has, on average.", "With the same couplings, quantum spins S would have mean-field and Curie–Weiss temperatures (S + 1)/S times as large as these classical ones.", "For Cr, Mn, Fe and Ni, r²SCAN's couplings are about 1.2 to 2.2 times too strong (judging by Alaei et al., arXiv:2504.15764). Classical spins order too low, which partly hides that in the temperature.", "The remaining notes are on the crystal's structure and ground state.", "r²SCAN can choose the wrong magnetic order, or give one to a crystal that really has none."], "caution": "Some of these results are doubtful; see the notes after them.", "structure": {"cell": {"a": 6.009, "c": 16.947}, "sites": [["Al", "3a", 0, 0, 0], ["Al", "3a", 0, 0, 0.1782], ["Al", "3a", 0, 0, 0.4976], ["Cr", "3a", 0, 0, 0.8225], ["S", "9b", 0.0099, 0.3216, 0.0878], ["S", "9b", 0.0208, 0.6771, 0.5778]], "relaxed_in": "r²SCAN", "starting_structure": "a calculated one from the Alexandria database"}, "values": {"neel_temperature_K": null, "mean_field_temperature_K": null, "curie_weiss_temperature_K": -55, "model_keeps_the_order": false, "magnon_bandwidth_meV": null, "mean_spins_with_what_they_induce_μB": {"Cr": 3.0}, "chief_couplings": [{"pair": "Cr–Cr", "distance_Å": 6.01, "neighbours": 6, "spins": "67% opposed", "J_meV": -2.06}, {"pair": "Cr–Cr", "distance_Å": 6.63, "neighbours": 6, "spins": "67% opposed", "J_meV": -0.32}]}, "ground_state": {"method": "r²SCAN", "program": "dft", "energy_above_hull_meV_per_atom": 38, "magnetic_order": "antiferromagnetic"}, "notes_on_the_results": {"notes": ["They are fitted to E = −Σ J e·e over pairs of unit vectors, so a positive J favours parallel spins. There are 3 couplings, out to 8.9 Å, which take in those of longer bonds. Of the couplings, 1 is too small to tell from none, and taken as none. The fit misses the energies by 0.13 meV per spin, where those energies span 9.7 meV per spin. So large a misfit could hide weak couplings that matter, so the results are rough.", "All of one atom's couplings add up to: Cr +4.76 meV. In such a sum each counts as positive where it favours this order. In the model, parallel spins lie 9.5 meV per spin above this order, with the structure held.", "Cooled in UppASD, the model ends in a spiral or canted state, 0.73 meV per spin below this order. That gain is 23.4% of the cooled state's energy. In that state the Cr–Cr pairs at 6.01 Å that are parallel in this order have a mean cosine of −0.50, and the Cr–Cr pairs at 6.01 Å that are opposed in this order have a mean cosine of −0.49.", "In a classical Monte Carlo (UppASD) the cooled state orders at 7.9 K, against 24 K in mean field. Since that state isn't the collinear order that was calculated, neither of its temperatures is given as a value. Many other orders have almost the same energy, and the order in which the simulated sample began may only be frozen in, so the Monte Carlo's figure is an upper bound.", "The remaining notes are on the crystal's structure and ground state.", "Without a U, the gap in r²SCAN of a compound with moments on an open d shell can be several times too narrow."]}, "run_times": {"this_property": ["r²SCAN single point, 10 runs (spin-polarised): from 8 s (20 atoms, 32 k-points) to 24 s (40 atoms, 16 k-points) on 16 vCPUs (AMD EPYC), summing to 2.8 min.", "r²SCAN single point, 2 runs (20 atoms, 32 k-points, spin-polarised): 22 to 23 s each on 4 vCPUs (AMD EPYC).", "UppASD, classical Heisenberg Monte Carlo temperature scan with the model's ground state (2 spins and 12 couplings per cell, supercells of some thousands of spins): 22 s on 16 vCPUs (Intel Xeon).", "Together these used 54 vCPU-minutes."]}}